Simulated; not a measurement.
{"formula": "Ba4CoNbO8", "space_group": "Cmmm", "property": "lattice thermal conductivity", "of": {"temperature_K": 300}, "method": {"name": "the phonons' Boltzmann equation with three-phonon, four-phonon and isotope scattering but none by spins, and wave-like tunnelling between branches, on forces from r²SCAN+U", "program": "The DFT code, phono3py 4.13 and FourPhonon 1.3, with our own scripts for the force constants", "known_error": "In our test of r²SCAN near 300 K on 44 crystals that are bonded in three dimensions, it lay typically 13% above single crystals' measured values and 50% above polycrystals', and one in ten was off by a factor of 2. None of those was a metal or a magnet, or held hydrogen."}, "notes": ["The crystal is taken as perfectly ordered, and any mixing of its elements on one kind of site, as in a solid solution, would usually lower the conductivity, and greatly if their masses differ widely.", "The conductivity is a mean over directions, for the perfect lattice as it is at 0 K, whether or not that survives to this temperature.", "The force constants were fitted to the forces in 50 randomly displaced supercells, with Born charges found by perturbation theory with PBEsol+U, on the crystal as relaxed in that, with a U of 3.32 eV on Co.", "The forces are those of the antiferromagnetic state that was calculated, at 0 K. Heat that the spins carry is left out, and so is their scattering of phonons. That scattering would lower the lattice's part, above all where the spins are disordered. In our test at 300 K, MnF₂, MnO and MnTe, and NiO and Fe₂O₃ with a U, came out at 0.7 to 1.4 times their measured conductivities, but Cr₂O₃ at 3.4 times.", "The strongest bonds set the cubic forces' share, which says little of a loosely held atom.", "The carriers' medians are weighted by the heat that each mode carries, and that of the free path needn't be the product of the other two. These medians follow whichever modes still carry the heat, so more scattering can raise them.", "Branches are counted from the lowest at each wavevector.", "The phonons' mesh has 486 wavevectors, and a listed mode's share of the heat is that of all its equivalent wavevectors together. The modes nearest Γ also stand for the longer waves that the mesh misses, so their shares, and those of the lowest frequencies, depend on the mesh.", "Tunnelling between branches is in the conductivity, and is left out of the shares of the heat and of the medians.", "An element's sites are numbered in the order in which the structure lists them.", "The heat capacity and the diffusivity too are the vibrations' alone.", "Wavevectors q are in the reciprocal axes of the conventional cell. After ≡ comes the shortest equivalent one.", "The remaining notes are on the crystal's structure and ground state.", "In our tests on oxides, the gap in r²SCAN with a U missed measured ones by 0.5 eV on average, and was about as often too wide as too narrow.", "r²SCAN+U can choose the wrong magnetic order, or give one to a crystal that really has none."], "values": {"conductivity_W_per_m_K": 4.2, "conductivity_by_axis_W_per_m_K": {"a": 4.5, "b": 3.7, "c": 4.5}, "isotopically_pure_conductivity_W_per_m_K": 4.2, "conductivity_in_100_nm_grains_W_per_m_K": 2.8, "conductivity_by_axis_within_one_100_nm_grain_W_per_m_K": {"a": 3.1, "b": 2.1, "c": 3.0}, "frequency_below_which_heat_is_carried_in_100_nm_grains_cm-1": {"50%": 61, "90%": 243}, "percent_of_heat_by_the_lowest_three_branches_in_100_nm_grains": 65, "lattice_thermal_diffusivity_mm2_per_s": 1.9, "isochoric_heat_capacity_MJ_per_m3_K": 2.22, "heat_carriers": {"median_free_path_nm": 50, "median_speed_km_per_s": 2.5, "median_lifetime_ps": 18, "percent_of_heat_capacity_that_carries_half_the_heat": 0.56}, "frequency_below_which_heat_is_carried_cm-1": {"50%": 50, "90%": 181}, "percent_of_heat_by_frequency_cm-1": {"0 to 50": 50, "50 to 100": 30, "100 to 150": 8, "150 to 200": 3, "200 to 250": 3, "250 to 300": 1, "over 300": 5}, "percent_of_heat_by_branch": {"1": 30, "2": 23, "3": 24, "4": 1, "5": 1, "6": 1, "7 to 42": 20}, "modes_that_carry_the_most_heat": [{"branch": 3, "at": "q = (1/9, 1/3, 1/9)", "equivalent_wavevectors": 8, "frequency_cm-1": 61, "speed_km_per_s": 4.5, "lifetime_ps": 18, "percent_of_heat": 4.2}, {"branch": 2, "at": "q = (0, 1/3, 0)", "equivalent_wavevectors": 2, "frequency_cm-1": 21, "speed_km_per_s": 2.4, "lifetime_ps": 120, "percent_of_heat": 3.3}, {"branch": 3, "at": "q = (1/9, 1/3, 0)", "equivalent_wavevectors": 4, "frequency_cm-1": 54, "speed_km_per_s": 4.7, "lifetime_ps": 19, "percent_of_heat": 2.8}, {"branch": 3, "at": "q = (0, 1/3, 1/9)", "equivalent_wavevectors": 4, "frequency_cm-1": 53, "speed_km_per_s": 4.7, "lifetime_ps": 19, "percent_of_heat": 2.8}, {"branch": 1, "at": "q = (0, 1/3, 0)", "equivalent_wavevectors": 2, "frequency_cm-1": 21, "speed_km_per_s": 2.4, "lifetime_ps": 110, "percent_of_heat": 2.7}, {"branch": 3, "at": "q = (0, 0, 1/9)", "equivalent_wavevectors": 2, "frequency_cm-1": 34, "speed_km_per_s": 5.1, "lifetime_ps": 32, "percent_of_heat": 2.7}, {"branch": 1, "at": "q = (0, 0, 1/9)", "equivalent_wavevectors": 2, "frequency_cm-1": 16, "speed_km_per_s": 2.5, "lifetime_ps": 130, "percent_of_heat": 2.6}, {"branch": 1, "at": "q = (1/9, 0, 1/9)", "equivalent_wavevectors": 4, "frequency_cm-1": 24, "speed_km_per_s": 2.7, "lifetime_ps": 60, "percent_of_heat": 2.6}], "heat_capacity_weighted_anharmonic_linewidth_percent_of_frequency": 2.8, "cubic_forces_at_classical_thermal_displacements_percent_of_harmonic": 15, "four_phonon_percent_of_heat_carrying_phonons_scattering": 7, "tunnelling_percent_of_conductivity": 8}, "structure": {"cell": {"a": 5.811, "b": 13.151, "c": 5.798}, "sites": [["Ba", "4i", 0, 0.3558, 0], ["Ba", "4j", 0, 0.1421, 0.5], ["Co", "2a", 0, 0, 0], ["Nb", "2c", 0.5, 0, 0.5], ["O", "4i", 0, 0.1466, 0], ["O", "4j", 0, 0.346, 0.5], ["O", "8o", 0.2589, 0, 0.2577]], "relaxed_in": "r²SCAN+U (U = 2.3 eV on Co)", "starting_structure": "a calculated one, made by putting other elements into a structure from the Materials Project or the Crystallography Open Database and relaxing it with the learned potential PET-OMat"}, "ground_state": {"method": "r²SCAN+U", "program": "dft", "energy_above_hull_meV_per_atom": 0, "magnetic_order": "antiferromagnetic", "kind_of_order_is_decided_in_this_method": false}, "notes_on_the_results": {"notes": ["The conductivity would be 7% higher without four-phonon scattering, and unchanged in the relaxation-time approximation.", "Our own correction for the longest sound waves, which phono3py's mesh samples poorly, gives 16% of the conductivity.", "The grains' walls are taken to scatter every phonon. The conductivity in grains includes 0.32 W/(m K) of tunnelling, which was calculated again with the walls' scattering added to the modes' widths. The values by axis within one grain include tunnelling.", "Tunnelling isn't calculated again for the mean values without four-phonon scattering and with one isotope of each element, but is held at 0.32 W/(m K).", "By the fitted force constants, the lowest optical mode at Γ is 85 cm⁻¹, moving the atoms mostly along a, with 91% of its kinetic energy on Ba (57% on Ba1 and 33% on Ba2); and the lowest mode of the waves that double the cell, at the zone-boundary point q = (1, 0, 0) ≡ (0, 1, 0), is 48 cm⁻¹, moving the atoms mostly along a, with 63% of its kinetic energy on Ba (34% on Ba2 and 29% on Ba1), 15% on O and 13% on Nb. A mode can be low because its atoms are heavy, so these shares needn't show which atom is held most loosely.", "A separate calculation of its harmonic spectrum, by frozen waves, found no imaginary mode at its own wavevectors."]}, "run_times": {"this_property": ["Drawing of randomly displaced supercells: 2 s on 4 vCPUs (Intel Xeon).", "r²SCAN+U single point, 54 runs (spin-polarised): from 42 s (84 atoms, 6 k-points) to 3.8 min (140 atoms, 8 k-points) on 16 vCPUs (AMD EPYC), summing to 91 min.", "PBEsol+U single point, 2 runs (28 atoms, 24 k-points, spin-polarised): 25 to 33 s each on 4 vCPUs (AMD EPYC).", "PBEsol+U single point (28 atoms, 120 k-points, spin-polarised): 23 s on 16 vCPUs (AMD EPYC).", "PBEsol+U search for the lowest filling of the orbitals (28 atoms, 12 k-points, spin-polarised, light settings): 40 s on 4 vCPUs (AMD EPYC).", "PBEsol+U relaxation (28 atoms, 24 k-points, spin-polarised, 6 steps): 21 s on 16 vCPUs (AMD EPYC).", "PBEsol+U single point with band energies, 2 runs (28 atoms, 120 k-points, spin-polarised): 23 s (bands at 21 k-points) and 36 s (bands at 51 k-points) on 16 vCPUs (AMD EPYC).", "PBEsol+U DFPT permittivity and Born charges with their ground state (28 atoms, 72 k-points, further k-points of its own for the field's response, spin-polarised): 2.7 min on 16 vCPUs (AMD EPYC).", "phono3py and FourPhonon, phonon Boltzmann transport with three-phonon scattering and randomly sampled four-phonon processes, after a fit of force constants to given forces (14 atoms, 486 three-phonon q-points): 4.5 min on 16 vCPUs (AMD EPYC).", "Together these used 27 vCPU-hours."]}}